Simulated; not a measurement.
{"material": "amorphous Si₆₀Sr₂₄Ca₁₆ oxide", "nominal_atomic_percent": {"Ca": 6.15, "O": 61.54, "Si": 23.08, "Sr": 9.23}, "how_its_cells_were_made": "The learned potential PET-MAD-S 1.6 cooled 6 melts of about 100 atoms (starting temperature 3600 to 4100 K) at 78 to 90 K/ps, with its pressure corrected to DFT's, to 45% of their starting temperature, and then to 300 K in a few ps. VASP, in r²SCAN+rVV10 without spin, then relaxed each glass's atoms and volume at 0 K. Springs kept the hot anions from pairing. So fast a quench leaves more disorder than a real glass has, and the composition may really crystallise or unmix.", "cell": "Number 1 of 6. One cell's values scatter about the glass's.", "atoms_in_the_cell": {"Ca": 6, "O": 61, "Si": 23, "Sr": 9}, "structure": {"method": "A learned potential's quench, last relaxed in r²SCAN+rVV10 by our DFT code.", "cubic_cell_side_angstrom": 11.199, "positions_angstrom": {"Ca": [[9.52, 3.78, 9.23], [5.03, 5.03, 5.04], [1.26, 1.4, 10.13], [3.23, 1.54, 7.13], [0.33, 2.44, 2.06], [8.52, 2.87, 5.46]], "O": [[6.16, 9.58, 7.3], [3.87, 5.16, 0.29], [9.58, 2.39, 7.4], [0.46, 4.38, 3.09], [7.18, 8.18, 9.31], [8.01, 2.25, 10.25], [5.86, 4.04, 2.89], [6.03, 2.83, 8.61], [5.95, 7.74, 0.72], [8.01, 3.1, 1.49], [3.04, 3.91, 9.23], [3.05, 10.9, 2.95], [10.28, 2.55, 0.09], [2.13, 3.12, 0.38], [2.96, 8.16, 4.0], [6.64, 3.85, 6.2], [7.42, 5.66, 1.35], [10.17, 1.98, 4.07], [2.74, 6.18, 7.97], [8.29, 4.53, 3.66], [1.39, 5.45, 10.57], [2.51, 0.03, 5.53], [10.75, 0.34, 6.1], [7.78, 0.02, 5.98], [10.58, 5.71, 1.07], [5.19, 9.94, 9.74], [2.77, 8.8, 7.29], [8.0, 6.67, 5.21], [3.26, 3.91, 6.55], [5.72, 1.09, 10.56], [10.6, 0.3, 8.73], [8.32, 8.3, 1.7], [7.08, 9.14, 4.6], [1.26, 6.84, 2.62], [2.2, 9.19, 1.0], [10.85, 8.79, 8.25], [3.33, 0.72, 9.28], [0.32, 7.77, 11.11], [9.31, 8.9, 6.05], [5.23, 0.66, 6.52], [6.35, 7.09, 3.18], [2.1, 2.07, 3.77], [5.46, 7.21, 5.59], [8.73, 0.55, 1.11], [9.79, 4.84, 5.75], [7.63, 4.93, 8.53], [7.17, 0.47, 8.48], [10.03, 6.48, 3.52], [2.68, 8.01, 9.9], [10.16, 5.89, 9.64], [0.96, 10.1, 10.09], [3.24, 5.53, 3.72], [3.89, 11.06, 0.54], [0.99, 2.05, 7.67], [5.09, 5.08, 7.99], [9.57, 9.77, 10.44], [1.28, 0.48, 1.11], [4.79, 7.64, 8.58], [0.58, 11.05, 3.76], [9.31, 10.6, 4.03], [1.23, 6.52, 5.32]], "Si": [[2.19, 6.75, 4.07], [10.46, 0.49, 4.5], [2.62, 4.42, 10.75], [9.1, 5.65, 4.56], [7.33, 4.31, 2.33], [6.72, 7.54, 4.7], [11.19, 5.81, 2.57], [6.54, 11.18, 7.05], [3.16, 7.7, 8.35], [6.45, 4.17, 7.74], [6.74, 1.69, 9.46], [7.12, 7.26, 1.73], [10.66, 9.95, 9.31], [11.16, 6.18, 10.83], [2.55, 10.77, 1.4], [5.86, 8.83, 8.71], [8.41, 9.88, 5.22], [10.77, 1.31, 7.45], [2.11, 0.49, 4.07], [4.43, 0.12, 10.23], [3.48, 4.74, 7.9], [8.81, 2.03, 0.53], [1.55, 8.75, 10.74]], "Sr": [[3.59, 3.5, 2.35], [0.94, 4.03, 5.46], [9.0, 7.22, 7.86], [3.8, 7.27, 1.74], [4.27, 9.49, 5.47], [10.27, 9.78, 1.61], [6.05, 5.99, 10.24], [7.37, 9.9, 0.03], [0.67, 8.93, 6.06]]}}, "density": {"method": "The volume that VASP's r²SCAN+rVV10 gave after the learned potential's quench.", "known_error": "It was 4% from the measured density (root mean square) in 45 oxide glasses and dense films.", "g_per_cm3": 3.13}, "thermal_conductivity": {"method": "Calculated by the harmonic theory of Allen and Feldman, in r²SCAN+rVV10 without spin, by our plane-wave PAW DFT code. That relaxed the cell's atoms again at its volume, to 0.003 eV/Å, and found its force constants by perturbation theory, at 500 eV and Γ. They were interpolated to 4×4×4 wavevectors, with the long-ranged forces of the Born charges. A mode's diffusivity sums its couplings to the others by the heat flux, and we gave that sum's delta function a Gaussian's standard deviation of 1.3 meV, which is four spacings of the lower half of the modes. The modes have Bose–Einstein statistics, and the structure is frozen at every temperature. Anharmonicity, the long free paths of sound waves, any electrons' heat and a film's interfaces are left out.", "known_error": "It usually reads low, and it failed its check on films. For about 55 bulk oxide glasses at room temperature, it gave a median 0.8 of the measured value, and 0.65 to 1.1 for eight in ten. About a quarter of those were measured as diffusivities, which we multiplied by our own heat capacities. For 19 oxide and nitride films the median was 0.8 too, but that range was 0.5 to 1.6, and it predicted the changes between one laboratory's films no better than assuming none. In–Zn and In–Ga–Zn oxides read 0.45 to 0.75, and no oxide of Hf or Zr could be checked. Other temperatures are nearly unchecked, and the cold values can be much lower still, as Si₃N₄'s was at 100 K.", "at_300_k_w_per_m_k": 0.706, "along_x_y_and_z_at_300_k_w_per_m_k": [0.716, 0.698, 0.706], "by_temperature_w_per_m_k": {"100 K": 0.397, "150 K": 0.522, "200 K": 0.605, "250 K": 0.663, "300 K": 0.706, "400 K": 0.766, "500 K": 0.804, "600 K": 0.829}}, "dielectric_response": {"method": "Perturbation theory in r²SCAN+rVV10 by our DFT code, on a shifted 2×2×2 mesh, with the ions' part from the harmonic modes at Γ. One soft mode can dominate that part in a cell.", "known_error": "These weren't themselves checked against measurements. In 356 oxide cells both constants were a median 2% above those of a method in VASP, whose static constant erred by about 25% against measured oxides. That one was 1.6 to 1.8 times too high for five of nine films with much La or Zr, and only 0.4 to 0.6 of the four highest measured constants, those of Nb₂O₅, SrTa₂O₆, LaLuO₃ and a bismuth borate.", "electronic_dielectric_constant": 2.59, "static_dielectric_constant": 7.49, "mean_born_charges_e": {"Ca": 2.36, "O": -1.75, "Si": 3.07, "Sr": 2.43}}, "run_times": ["r²SCAN+rVV10 relaxation, perturbation theory with a field and Allen–Feldman sums in our DFT code (99 atoms): 460 s on 16 vCPUs (AMD EPYC)."]}